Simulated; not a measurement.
{"formula": "InAs", "space_group": "F-43m", "property": "point defect", "of": {"defect": "Cl on As's site"}, "method": {"name": "HSE06 supercell at one k-point, with the atoms relaxed from where r²SCAN+rVV10 left them after a search in PBEsol, and corrected for its size, with r²SCAN+rVV10's changes of energy in a larger supercell of 128 atoms", "program": "VASP 6.6.1, with our DFT code for the band gap and the permittivities, and pydefect 0.10.1 for the correction", "known_error": "This sort of defect wasn't checked systematically, but donors' levels deeper than 0.1 eV were 0.3 eV from measured ones on average, and anion vacancies' 0.5 eV; those tests had no larger supercell and no relaxation in the hybrid. This method failed a later check on impurities in Ge, which was that check's only host with a gap under 1 eV. It missed 9 of 19 measured levels, and we allowed at most a fifth. With each missed one put at a band edge, it was off by 31% of the gap on average, and a guess of mid-gap by 24%. That leaves out 11 more, which it hadn't settled or hadn't been run for."}, "notes": ["Charges from +2 to −4 were calculated, in a supercell of 54 atoms whose images lie 12.9 Å apart. There, at one mean-value k-point, away from Γ, VASP relaxed 26 defect structures with PBEsol, and then, with r²SCAN+rVV10, the best at each charge that the defect held. A relaxation stops, often at its first step in the second functional, once it is predicted to gain under 4 meV more in the first or 8 meV in the second, and that gain is counted. One that runs out of steps may have up to 50 meV left. The size correction (after Kumagai and Oba) uses a static permittivity of 14.9, from our DFT code's perturbation theory with r²SCAN. That functional gives this crystal a direct gap of only 0.15 eV, so the permittivity is a rough one, from a coarse k-mesh that avoids the points of high symmetry.", "A shallow level's depth isn't the hybrid's own, since the model takes its mass and permittivity from the study in r²SCAN."], "caution": "Some of these results are doubtful; see the notes after them.", "values": {"host_band_gap_eV": 0.43, "stable_charges": [2, 1, 0], "transition_levels": [{"charges": "+2/+1", "above_valence_band_eV": 0.41, "below_conduction_band_eV": 0.01, "kind": "shallow donor"}, {"charges": "+1/0", "above_valence_band_eV": 0.43, "below_conduction_band_eV": 0.0, "kind": "shallow donor"}]}, "structure": {"cell": {"a": 6.082}, "sites": [["In", "4a", 0, 0, 0], ["As", "4c", 0.25, 0.25, 0.25]], "relaxed_in": "r²SCAN+rVV10", "starting_structure": "a measured one from the Crystallography Open Database"}, "ground_state": {"method": "r²SCAN+rVV10", "program": "our DFT code", "energy_above_hull_meV_per_atom": 0, "magnetic_order": "none"}, "notes_on_the_results": {"notes": ["VASP then relaxed the perfect cell and seven of the defect's structures in HSE06, on the same lattice but without dispersion forces. The perfect cell's atoms hardly moved. The valence-band top is the perfect cell's highest level, moved by r²SCAN's step from its k-point to the true top, and the gap of 0.4 eV is HSE06's by our DFT code.", "With r²SCAN+rVV10, VASP also relaxed the states that are stable or nearly so in a larger supercell, of 128 atoms whose images lie 17.2 Å apart, and corrected them likewise. That changed their energies by −0.01 eV at +2. HSE06 wasn't run in that cell, and its energies at those charges are given the same changes.", "As the Fermi level rises through the gap, the defect's charge goes from +2 to +1, then 0. (+2/+1) is shallow: no deeper state of its electron was found, and a hydrogen-like model with a calculated band mass of 0.046 free-electron masses binds it by roughly 0.011 eV. (+1/0) is shallow: no deeper state of its electron was found, and a hydrogen-like model with a calculated band mass of 0.046 free-electron masses binds it by under 0.01 eV. No negative state was found to be stable in the gap.", "Counting from the valence-band top, the study from r²SCAN+rVV10's energies, in the same gap, has (+2/+1) shallow, about 0.011 eV from the conduction-band bottom by a hydrogen-like model; (+1/0) shallow, under 0.01 eV from the conduction-band bottom by a hydrogen-like model.", "At a charge of +2, it has 4 In at 2.81 to 3.06 Å, where As had 4 In at 2.63 Å.", "The defect's own relaxation in HSE06 gained 0.01 eV at +2, 0.01 eV at +1, 0.01 eV at 0, 0.01 eV at −1, 0.01 eV at −2, 0.01 eV at −3 and 0.02 eV at −4.", "At a charge of −4 at least one starting structure didn't settle, or rearranged the whole cell, and is left out.", "With so narrow a gap in r²SCAN the bands are far from parabolic, so the band mass is rough, and so is a shallow level's depth. Only the nearest neighbours are listed, so longer bonds may be left out.", "The functionals r²SCAN+rVV10, HSE06 and DD-RSH-CAM agree that this defect can turn positive (a donor level), and that it is stable at a charge of +2, +1 and 0. A level counts here however deep it is, and needn't dope the crystal. Of the levels that can be compared, (+2/+1) differs most: r²SCAN+rVV10, HSE06 and DD-RSH-CAM make it shallow by the same hydrogen-like model, and differ by 3% of the gap. These results aren't independent: each hybrid starts from r²SCAN+rVV10's structures and spins and tries no other charge, and r²SCAN+rVV10 takes HSE06's band edges.", "The remaining notes are on the crystal's structure and ground state.", "In r²SCAN+rVV10, a gap as narrow as this crystal's is often half the real one, or less."]}, "run_times": {"this_property": ["Our DFT code, r²SCAN single point, 2 runs (2 atoms): 2 s (6×6×6 k-mesh) and 6 s (9×9×9 k-mesh) on 4 vCPUs (AMD EPYC 9R45).", "Our DFT code, r²SCAN single point with band energies, 4 runs (2 atoms, 7×7×7 k-mesh): from 3 s (bands at 2 k-points) to 5 s (bands at 4 k-points) on 4 vCPUs, summing to 16 s.", "Our DFT code, HSE06 single point with band energies, 2 runs (2 atoms, 7×7×7 k-mesh): 5 s (bands at 1 k-point) and 17 s (bands at 2 k-points) on 16 vCPUs (AMD EPYC).", "Our DFT code, r²SCAN DFPT permittivity and Born charges with their ground state (2 atoms, 5×5×5 k-mesh): 16 s on 4 vCPUs (Intel Xeon Platinum 8488C).", "Our DFT code, r²SCAN DFPT Γ-point phonons with their ground state (2 atoms, 5×5×5 k-mesh): 31 s on 4 vCPUs (Intel Xeon Platinum 8259CL).", "pydefect, finite-size charge corrections, 35 runs: 1 to 4 s each on 4 vCPUs, summing to 87 s.", "Its runs, timed or not, include those on the perfect crystal, and the semilocal search for the defect's structures."]}}